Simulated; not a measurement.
{"formula": "Tl2In3GaI6", "space_group": "C2/m", "property": "Bader charges", "method": {"name": "r²SCAN+rVV10, with Bader's analysis of the density", "program": "our DFT code", "known_error": "In our tests on over 100 crystals, our DFT code's and VASP's mean charges of an element differed by 0.01 e in the median, and by about 0.3 e at most, in perchlorates, where our DFT code's match a calculation with all the electrons."}, "notes": ["A Bader charge is not an oxidation state: in a salt it's usually smaller, and in an alloy it also counts how the atoms share the space.", "Our own script averages the atoms' charges, and gives any maximum of the density on a bond between two like atoms of a non-metal or metalloid to those atoms.", "The values leave out spin–orbit coupling.", "The remaining notes are on the crystal's structure and ground state.", "Without spin–orbit coupling, the gap in r²SCAN+rVV10 of a halide of Tl or Pb is typically about 10% too narrow.", "With spin–orbit coupling a gap in r²SCAN+rVV10 is usually too narrow, so it needn't be nearer the real one than the gap without."], "values": {"mean_charges_e": {"Tl": 0.57, "In": 0.63, "Ga": 0.56, "I": -0.6}, "mean_basin_volumes_Å3": {"Tl": 33.2, "In": 32.1, "Ga": 25.8, "I": 48.8}}, "structure": {"cell": {"a": 21.099, "b": 4.831, "c": 9.704, "beta": 103.31}, "sites": [["Tl", "4i", 0.3359, 0, 0.1643], ["In", "2a", 0, 0, 0], ["In", "4i", 0.3305, 0, 0.6585], ["Ga", "2c", 0, 0, 0.5], ["I", "4i", 0.1586, 0, 0.5824], ["I", "4i", 0.1662, 0, 0.0912], ["I", "4i", 0.4958, 0, 0.7369]], "relaxed_in": "r²SCAN+rVV10", "starting_structure": "a calculated one from the Alexandria database"}, "ground_state": {"method": "r²SCAN+rVV10", "program": "our DFT code", "energy_above_hull_meV_per_atom": 71, "magnetic_order": "none"}, "run_times": {"this_property": ["Our DFT code, r²SCAN+rVV10 single point with Bader charges (12 atoms, 96 k-points): 34 s on 16 vCPUs (Intel Xeon)."]}}